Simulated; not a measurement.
{"formula": "Fe4O3F5", "space_group": "Cmcm", "property": "relaxed structure and formation energy", "method": {"name": "r²SCAN+U (U = 2.5 eV on Fe)", "program": "dft", "known_error": "On oxides and halides with a U in our tests, it missed measured formation enthalpies by 0.03 eV per atom and volumes by 1% on average. Its competing phases and elements may have used any of our builds. Put on one zero, their energies agreed within 0.13 meV per atom in nine of ten, but about one magnetic run in fifty ended in another state."}, "notes": ["A learned potential took the relaxation's first steps, and DFT finished it. No distortion of lower symmetry was looked for, except any that an order of spins or orbitals brings, so the crystal may be unstable against one.", "The hull is built from a list of measured and predicted phases of these elements, in the same method. Most of those were relaxed by a learned potential and then loosely by DFT, which in a few left the potential's cell as it was.", "The energies of the metals with a U, and of O₂, F₂ and Cl₂, each have a shift that is fitted to measured formation enthalpies.", "In our tests on fluorides of Cr and Co, the method favoured the metal's higher valence by about 0.2 eV per metal atom, which bears on the energy above the hull.", "A label such as Fe1 counts that element's sites, in the structure's order.", "The formation energy is relative to Fe's fitted energy, O₂'s fitted energy and F₂'s fitted energy.", "In our tests on five chlorides and bromides, the gap in r²SCAN with a U was up to 1.5 eV too narrow. We have tested no fluoride, whose gap may be several eV too narrow.", "r²SCAN+U can choose the wrong magnetic order, or give one to a crystal that really has none."], "caution": "Some of these results are doubtful; see the notes after them.", "values": {"formation_energy_eV_per_atom": -2.186, "energy_above_hull_meV_per_atom": 38, "band_gap_eV": 1.06, "gap_is_direct": false, "least_direct_gap_eV": 1.09, "density_g_per_cm3": 4.5, "volume_Å3_per_atom": 11.26, "magnetic_order": "ferrimagnetic", "kind_of_order_is_decided_in_this_method": true, "net_moment_μB_per_formula_unit": 1.0, "dimensions_of_bonding": 3, "is_polar": false, "nearest_neighbours_Å": {"Fe–O": 1.89, "Fe–F": 2.01}, "neighbours": {"Fe1": "2 O at 1.90 Å and 4 F at 2.03 Å [FeO₂F₄ octahedron]", "Fe2": "1 O at 1.89 Å and 5 F (1 at 2.01 and 4 at 2.13 Å) [FeOF₅ octahedron, angles 83 to 96°]", "Fe3": "3 O (2 at 1.92 and 1 at 1.97 Å) and 3 F (2 at 2.06 and 1 at 2.16 Å) [FeO₃F₃ octahedron, uneven bonds, angles 75 to 107°]", "O1 and O2": "3 Fe at 1.89 to 1.97 Å", "F1": "3 Fe (1 at 2.01 and 2 at 2.16 Å)", "F2": "3 Fe (1 at 2.03, 1 at 2.06 and 1 at 2.13 Å)"}, "shortest_distances_of_other_pairs_Å": {"Fe–Fe": 2.89}, "lowest_mixture_of_other_formulas": [{"formula": "Fe2O3", "space_group": "R-3c", "share_of_atoms": 0.417, "formation_energy_eV_per_atom": -1.703, "structure_is_from": "the Materials Project"}, {"formula": "FeF3", "space_group": "R-3c", "share_of_atoms": 0.333, "formation_energy_eV_per_atom": -2.638, "structure_is_from": "the Materials Project"}, {"formula": "FeF2", "space_group": "P4_2/mnm", "share_of_atoms": 0.25, "formation_energy_eV_per_atom": -2.537, "structure_is_from": "the Materials Project"}], "energy_above_that_mixture_meV_per_atom": 38}, "structure": {"cell": {"a": 6.929, "b": 6.402, "c": 12.182}, "sites": [["Fe", "4a", 0, 0, 0], ["Fe", "4c", 0, 0.0298, 0.25], ["Fe", "8f", 0, 0.4894, 0.1183], ["O", "4c", 0, 0.3257, 0.25], ["O", "8f", 0, 0.296, 0.5026], ["F", "4c", 0, 0.7162, 0.25], ["F", "16h", 0.2037, 0.005, 0.1201]], "relaxed_in": "r²SCAN+U (U = 2.5 eV on Fe)", "before_relaxation": {"source": "a calculated one from the Materials Project", "space_group": "Cmcm", "cell": {"a": 7.014, "b": 6.521, "c": 12.376}, "sites": [["Fe", "4a", 0, 0, 0], ["Fe", "4c", 0, 0.0264, 0.25], ["Fe", "8f", 0, 0.4905, 0.119], ["O", "4c", 0, 0.3287, 0.25], ["O", "8f", 0, 0.2982, 0.5026], ["F", "4c", 0, 0.7124, 0.25], ["F", "16h", 0.2007, 0.0035, 0.1196]]}}, "notes_on_the_results": {"notes": ["Through its 2 O and 4 F, Fe1 shares edges with 2 Fe, and corners with 8 Fe (Fe–O/F–Fe 129 to 135°). Through its 1 O and 5 F, Fe2 shares edges with 2 Fe, and corners with 8 Fe (Fe–O/F–Fe 123 to 132°). Through its 3 O and 3 F, Fe3 shares edges with 2 Fe, and corners with 8 Fe (Fe–O/F–Fe 123 to 135°).", "Another structure of this formula, one from the Materials Project in space group Imm2, is level with the crystal, and has nearly the same volume.", "Occupations of the d shells' natural orbitals, out of 1 for each spin, with U = 2.5 eV on Fe: Fe1, majority 1.00, 0.99 × 3, 0.98 and minority 0.27, 0.14 × 2, 0.13, 0.08; Fe2, majority 1.00 × 2, 0.99 × 2, 0.98 and minority 0.96, 0.13, 0.06, 0.05 × 2; Fe3, majority 1.00 × 2, 0.99 × 3 and minority 0.28, 0.17, 0.13, 0.10, 0.09.", "The electrons with a U may settle in several states, and this is the lowest that a search found in this cell.", "The band gap is indirect, from the zone-boundary point k = (1, 0, 0) to the zone-boundary point k = (0.5, 0.5, 0). Both edges of the gap belong to the majority spin. The least direct gap within one spin lies at the zone-boundary point k = (1, 0, 0). Here k is in the reciprocal axes of the conventional cell."]}, "run_times": {"relaxation_and_ground_state": ["The learned potential PET-OMat, first guess at the structure, which DFT may not use (24 atoms): 10 s on 4 vCPUs (AMD EPYC).", "r²SCAN+U single point, 2 runs (spin-polarised): 7 s (24 atoms, 32 k-points) and 11 s (48 atoms, 24 k-points, light settings) on 16 vCPUs (AMD EPYC).", "r²SCAN+U single point, 59 runs: from 12 s (24 atoms, 48 k-points, light settings) to 92 s (24 atoms, 48 k-points, spin-polarised, light settings) on 4 vCPUs, summing to 41 min.", "r²SCAN+U search for the lowest filling of the orbitals, 2 runs (24 atoms, 16 k-points, spin-polarised, light settings): 21 s to 4.1 min each on 4 vCPUs.", "r²SCAN+U relaxation, 3 runs (24 atoms, spin-polarised, 6 steps): from 60 s to 79 s (both of those: 32 k-points) on 4 vCPUs (Intel Xeon 6975P-C), summing to 3.6 min.", "r²SCAN+U single point with band energies, 2 runs (24 atoms, 144 k-points, spin-polarised): 21 s (bands at 68 k-points) and 32 s (bands at 53 k-points) on 16 vCPUs (AMD EPYC).", "r²SCAN+U single point with band energies (24 atoms, 144 k-points, bands at 17 k-points, spin-polarised): 76 s on 4 vCPUs (Intel Xeon 6975P-C).", "Together these used 3.7 vCPU-hours."]}}